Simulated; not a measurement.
{"formula": "Ca3MgNi8", "space_group": "R3m", "property": "plasma frequency and Fermi velocity", "method": {"name": "r²SCAN", "program": "The DFT code and BoltzTraP2 26.3.1", "known_error": "In our tests on 28 metals, its plasma frequencies missed the measured ones by 13% in the median and were mostly too high, most of all in the magnets Fe and FeSn, at 1.7 and 2.6 times the measured."}, "notes": ["BoltzTraP2 interpolated the bands from 396 irreducible k-points. The sums over the Fermi surface are at 300 K, without spin–orbit coupling. The plasma frequency is Drude's, unscreened. All electrons are taken to have one mean free path λ, which isn't calculated. Correlations that make electrons heavier are left out.", "These are the figures of the magnetic order that is given, and can change much with that order."], "caution": "The crystal's structure or ground state is in some doubt; see the notes after the results.", "values": {"plasma_frequency_eV": 2.84, "rms_fermi_velocity_1e5_m_per_s": 2.47, "resistivity_times_mean_free_path_1e-16_ohm_m2": 16.8, "lowest_plasma_frequency_eV": 2.57, "highest_plasma_frequency_eV": 2.97, "resistivity_times_mean_free_path_along_best_axis_1e-16_ohm_m2": 15.7, "resistivity_times_mean_free_path_along_worst_axis_1e-16_ohm_m2": 19.6, "spin_polarisation_of_current_percent": -5}, "structure": {"cell": {"a": 4.967, "c": 24.404}, "sites": [["Ca", "3a", 0, 0, 0], ["Ca", "3a", 0, 0, 0.1265], ["Ca", "3a", 0, 0, 0.5037], ["Mg", "3a", 0, 0, 0.6269], ["Ni", "3a", 0, 0, 0.3135], ["Ni", "3a", 0, 0, 0.8142], ["Ni", "9b", 0.1656, 0.8344, 0.8996], ["Ni", "9b", 0.169, 0.831, 0.3952]], "relaxed_in": "r²SCAN", "starting_structure": "a calculated one from the Alexandria database"}, "ground_state": {"method": "r²SCAN", "program": "dft", "energy_above_hull_meV_per_atom": 4, "magnetic_order": "ferromagnetic", "kind_of_order_is_decided_in_this_method": false}, "notes_on_the_results": {"notes": ["The plasma frequency is 2.97 eV in the ab plane and 2.57 along c, with a root mean square of 2.84.", "The resistivity times λ is 15.7 × 10⁻¹⁶ Ω m² in the ab plane and 19.6 along c, with a harmonic mean of 16.8.", "The mean plasma frequency is 1.96 eV for the majority spin and 2.06 eV for the minority spin, which add in squares. In these sums the two spins have 0.22 and 0.52 states per eV and atom, with root-mean-square velocities of 3.13 and 2.14 × 10⁵ m/s. With one relaxation time, the current's spin polarisation is 5%, in favour of the minority spin.", "The remaining notes are on the crystal's structure and ground state.", "The magnetic order is undecided, since the lowest states are too close to rank with confidence. DFT often gives a metal weak moments that the real one lacks, so this one's may not be real."]}, "run_times": {"this_property": ["r²SCAN single point with band energies, 5 runs (12 atoms, 500 k-points, spin-polarised): from 23 s (bands at 132 k-points) to 74 s (bands at 320 k-points) on 16 vCPUs (AMD EPYC), summing to 4.0 min.", "BoltzTraP2, band interpolation and Boltzmann transport, 3 runs (12 atoms, 18 bands): from 6 s (58 irreducible k-points) to 7 s (396 irreducible k-points) on 4 vCPUs (AMD EPYC), summing to 20 s.", "Together these used 65 vCPU-minutes."]}}